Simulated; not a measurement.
{"formula": "NiAg2Zn5", "space_group": "I4/mmm", "property": "orbital make-up of the electronic states", "method": {"name": "r²SCAN, with Löwdin's projections of the states", "program": "our DFT code", "known_error": "In our tests on 61 crystals, our DFT code and VASP agreed within 0.05 eV on a centre and 1 point on a share nine times in ten, but another choice of orbitals often changes a share by 10 to 60% of itself, and typically moves a centre by 0.1 eV, or by 0.3 for an early metal's d and 0.7 for a metal's p."}, "notes": ["Our DFT code projects the states on free atoms' orbitals, made orthogonal by Löwdin's method, and our own script averages over energy, so counts and shares are approximate.", "A shell's centre is the mean energy of the middle 80% of its filled states, over all its element's atoms, and its marks are the means around their 10% and 90% points. Its count includes its share of the bonds, so a formally empty shell has one too.", "In our tests against measurement (in arXiv:1505.05245 and arXiv:2007.11150), r²SCAN put the d states of Zn and Cd 1.6 to 3.2 eV too high.", "Energies are from the Fermi level, and states are counted down to −12 eV, or −17 for Zn 3d. A shell may have gaps between its marks, so its centre is a mean and needn't be a level. Weight in a distant band can pull a mark far out, and the centre too.", "Densities of states are of both spins, and are converged to about 5%, except beside narrow peaks and in dips. Those at the Fermi level are averaged over about 0.1 eV, so beside a steep edge they take in its tail."], "caution": "Some of these results are doubtful; see the notes after them.", "values": {"filled_shells": {"Ni 3d": {"electrons_per_atom": 9.1, "centre_eV": -1.81, "lower_mark_eV": -3.0, "upper_mark_eV": -0.9}, "Ag 4d": {"electrons_per_atom": 9.9, "centre_eV": -5.42, "lower_mark_eV": -6.9, "upper_mark_eV": -4.2}, "Zn 3d": {"electrons_per_atom": 10.0, "centre_eV": -7.82, "lower_mark_eV": -8.4, "upper_mark_eV": -7.1}}, "states_at_the_fermi_level_per_eV_per_atom": 0.29, "mean_states_per_eV_per_atom_in_ranges_from_the_fermi_level": {"−1.5 to 0 eV": 0.46, "−0.3 to 0 eV": 0.3, "0 to 0.3 eV": 0.27, "0 to 1.5 eV": 0.23}, "shares_at_the_fermi_level_percent": {"Ni 3d": 24, "Ag 4d": 3, "Zn 3d": 1, "the rest": 72}, "states_at_the_fermi_level_per_eV_per_atom_of_its_element": {"Ni 3d": 0.56, "Ag 4d": 0.035, "Zn 3d": 0.006}}, "structure": {"cell": {"a": 3.967, "c": 14.323}, "sites": [["Ni", "2a", 0, 0, 0], ["Ag", "4e", 0, 0, 0.2448], ["Zn", "2b", 0, 0, 0.5], ["Zn", "8g", 0, 0.5, 0.1132]], "relaxed_in": "r²SCAN", "starting_structure": "a calculated one from the Alexandria database"}, "ground_state": {"method": "r²SCAN", "program": "our DFT code", "energy_above_hull_meV_per_atom": 47, "magnetic_order": "none"}, "notes_on_the_results": {"notes": ["Within 1.5 eV of the Fermi level the density of states, per eV and atom and averaged over about 0.1 eV, is highest (1.10) at the lower end of that range. Within 1.5 eV of the Fermi level it is lowest (0.19) at +1.15 eV.", "The rest of the states lies in shells that aren't named, such as most elements' outer s, or in no orbital, as between the atoms. At the Fermi level it is so large that the named shells are a poor description. Most metals' empty p shells aren't projected on, so their neighbours' counts and shares take in part of that weight."]}, "run_times": {"this_property": ["Our DFT code, r²SCAN single point with density of states (8 atoms, 9×9×9 k-mesh, 17×17×17 k-mesh for the density of states): 18 s on 16 vCPUs (AMD EPYC)."]}}